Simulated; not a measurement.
{"formula": "Sc6Rh5Ir", "space_group": "Cmmm", "property": "orbital make-up of the electronic states", "method": {"name": "r²SCAN, with Löwdin's projections of the states", "program": "our DFT code", "known_error": "In our tests on 61 crystals, our DFT code and VASP agreed within 0.05 eV on a centre and 1 point on a share nine times in ten, but another choice of orbitals often changes a share by 10 to 60% of itself, and typically moves a centre by 0.1 eV, or by 0.3 for an early metal's d and 0.7 for a metal's p."}, "notes": ["Our DFT code projects the states on free atoms' orbitals, made orthogonal by Löwdin's method, and our own script averages over energy, so counts and shares are approximate.", "A shell's centre is the mean energy of the middle 80% of its filled states, over all its element's atoms, and its marks are the means around their 10% and 90% points. Its count includes its share of the bonds, so a formally empty shell has one too.", "Energies are from the Fermi level, and states are counted down to −12 eV, or −17 for Sc 3d. A shell may have gaps between its marks, so its centre is a mean and needn't be a level. Weight in a distant band can pull a mark far out, and the centre too.", "Densities of states are of both spins, and are converged to about 5%, except beside narrow peaks and in dips. Those at the Fermi level are averaged over about 0.1 eV, so beside a steep edge they take in its tail.", "The rest of the states lies in shells that aren't named, such as most elements' outer s, or in no orbital, as between the atoms. Most metals' empty p shells aren't projected on, so their neighbours' counts and shares take in part of that weight.", "The d shell of Sc is wide enough to take in part of the neighbours' states, so its weight in the filled states and at the Fermi level can be too high.", "These states are calculated without spin–orbit coupling, which would split Ir 5d."], "structure": {"cell": {"a": 4.541, "b": 13.623, "c": 6.419}, "sites": [["Sc", "4k", 0, 0, 0.2503], ["Sc", "8n", 0, 0.3335, 0.25], ["Rh", "2b", 0.5, 0, 0], ["Rh", "4i", 0, 0.1667, 0], ["Rh", "4j", 0, 0.1671, 0.5], ["Ir", "2c", 0.5, 0, 0.5]], "relaxed_in": "r²SCAN", "starting_structure": "a calculated one from the Alexandria database"}, "values": {"filled_shells": {"Sc 3d": {"electrons_per_atom": 1.8, "centre_eV": -2.8, "lower_mark_eV": -4.4, "upper_mark_eV": -0.8}, "Rh 4d": {"electrons_per_atom": 8.4, "centre_eV": -2.96, "lower_mark_eV": -4.2, "upper_mark_eV": -1.8}, "Ir 5d": {"electrons_per_atom": 8.1, "centre_eV": -3.17, "lower_mark_eV": -4.3, "upper_mark_eV": -1.9}}, "states_at_the_fermi_level_per_eV_per_atom": 0.26, "mean_states_per_eV_per_atom_in_ranges_from_the_fermi_level": {"−1.5 to 0 eV": 0.36, "−0.3 to 0 eV": 0.21, "0 to 0.3 eV": 0.39, "0 to 1.5 eV": 0.75}, "shares_at_the_fermi_level_percent": {"Rh 4d": 38, "Sc 3d": 33, "Ir 5d": 6, "the rest": 23}, "states_at_the_fermi_level_per_eV_per_atom_of_its_element": {"Sc 3d": 0.17, "Rh 4d": 0.23, "Ir 5d": 0.18}}, "ground_state": {"method": "r²SCAN", "program": "our DFT code", "energy_above_hull_meV_per_atom": 2, "magnetic_order": "none"}, "notes_on_the_results": {"notes": ["Within 1.5 eV of the Fermi level the density of states, per eV and atom and averaged over about 0.1 eV, is highest (1.15) at the upper end of that range. Within 1.5 eV of the Fermi level it is lowest (0.21) at −0.15 eV."]}, "run_times": {"this_property": ["Our DFT code, r²SCAN single point with density of states (12 atoms, 384 k-points, 2,250-point k-mesh for the density of states): 48 s on 16 vCPUs (AMD EPYC)."]}}